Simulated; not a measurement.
{"formula": "Na3PdRh3O8", "space_group": "R-3m", "property": "orbital make-up of the electronic states", "method": {"name": "r²SCAN, with Löwdin's projections of the states", "program": "our DFT code", "known_error": "In our tests on 61 crystals, our DFT code and VASP agreed within 0.05 eV on a centre and 1 point on a share nine times in ten, but another choice of orbitals often changes a share by 10 to 60% of itself, and typically moves a centre by 0.1 eV, or by 0.3 for an early metal's d and 0.7 for a metal's p."}, "notes": ["Our DFT code projects the states on free atoms' orbitals, made orthogonal by Löwdin's method, and our own script averages over energy, so counts and shares are approximate.", "A shell's centre is the mean energy of the middle 80% of its filled states, over all its element's atoms, and its marks are the means around their 10% and 90% points. Its count includes its share of the bonds, so a formally empty shell has one too.", "What a shell has below the lowest energy that is counted, as in the 2s bands of N, O and F, is left out, so its count can be short.", "Energies are from the valence-band top, and states are counted down to −12 eV. A shell may have gaps between its marks, so its centre is a mean and needn't be a level. Weight in a distant band can pull a mark far out, and the centre too.", "The shares of the highest filled and the lowest empty state are means over any states that are degenerate with them. Those within 0.3 eV can differ, since a flatter band nearby can outweigh that state.", "The rest of the states lies in shells that aren't named, such as most elements' outer s, or in no orbital, as between the atoms. Most metals' empty p shells aren't projected on, so their neighbours' counts and shares take in part of that weight."], "caution": "The crystal's structure or ground state is in some doubt; see the notes after the results.", "values": {"filled_shells": {"Pd 4d": {"electrons_per_atom": 8.0, "centre_eV": -4.5, "lower_mark_eV": -6.8, "upper_mark_eV": -1.9}, "Rh 4d": {"electrons_per_atom": 7.3, "centre_eV": -2.35, "lower_mark_eV": -6.2, "upper_mark_eV": -0.3}, "O 2p": {"electrons_per_atom": 4.9, "centre_eV": -4.36, "lower_mark_eV": -6.5, "upper_mark_eV": -1.5}}, "shares_within_0.3_eV_of_the_valence_band_top_percent": {"Rh 4d": 64, "O 2p": 32, "Pd 4d": 1, "the rest": 3}, "shares_within_0.3_eV_of_the_conduction_band_bottom_percent": {"O 2p": 44, "Pd 4d": 39, "Rh 4d": 8, "the rest": 8}, "shares_of_the_highest_filled_state_percent": {"Rh 4d": 62, "O 2p": 35, "Pd 4d": 1, "the rest": 2}, "shares_of_the_lowest_empty_state_percent": {"O 2p": 41, "Pd 4d": 39, "Rh 4d": 10, "the rest": 11}}, "structure": {"cell": {"a": 6.157, "c": 15.718}, "sites": [["Na", "9d", 0.5, 0, 0.5], ["Pd", "3a", 0, 0, 0], ["Rh", "9e", 0.5, 0, 0], ["O", "6c", 0, 0, 0.2665], ["O", "18h", 0.1646, 0.8354, 0.0649]], "relaxed_in": "r²SCAN", "starting_structure": "a calculated one from the Alexandria database"}, "ground_state": {"method": "r²SCAN", "program": "our DFT code", "energy_above_hull_meV_per_atom": 14, "magnetic_order": "none"}, "notes_on_the_results": {"notes": ["The remaining notes are on the crystal's structure and ground state.", "In our tests on compounds of Rh, Ir, Pd, Pt or Au with oxygen or a halogen, so narrow a gap in r²SCAN was typically 45 to 65% narrower than HSE06's, which may itself be too wide."]}, "run_times": {"this_property": ["Our DFT code, r²SCAN single point with density of states (15 atoms, 6×6×6 k-mesh, 11×11×11 k-mesh for the density of states): 24 s on 16 vCPUs (Intel Xeon)."]}}